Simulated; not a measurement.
{"formula": "CdS", "space_group": "F-43m", "property": "relaxed structure and ground state", "method": {"name": "revPBE", "program": "dft", "in_general": "The crystal is relaxed with density functional theory in a plane-wave PAW code, using revPBE, a GGA functional, with spin. DFT starts from a learned potential's guess (PET-MAD or PET-OMat) where that lies near the starting structure, and from the starting structure too where the guess goes far. A few collinear magnetic orders are tried wherever a moment survives, and the relaxation keeps the starting symmetry unless such an order lowers it. All this is at 0 K, for perfectly ordered crystals, without zero-point energy, spin–orbit coupling, a Hubbard U or long-range dispersion forces."}, "values": {"volume_Å3_per_atom": 26.79, "density_g_per_cm3": 4.48, "formation_energy_eV_per_atom": -0.638, "band_gap_eV": 1.11, "least_direct_gap_eV": 1.11, "magnetic_order": "none"}, "structure": {"cell": {"a": 5.985}, "sites": [["Cd", "4a", 0, 0, 0], ["S", "4c", 0.25, 0.25, 0.25]], "relaxed_in": "revPBE", "starting_structure": "a measured one from the Crystallography Open Database", "before_relaxation": {"space_group": "F-43m", "cell": {"a": 5.81}, "sites": [["Cd", "4a", 0, 0, 0], ["S", "4c", 0.25, 0.25, 0.25]]}}, "measured": ["Measured at an unlisted temperature: a = 5.810 Å (Angewandte Chemie (German Edition) 46, 538, 1933; COD 1011251). Cells that old were often given in kX units, and so may be 0.2% too short. The relaxed volume is 9.3% larger."], "notes_on_the_results": {"notes": ["Relaxed CdS: space group F-43m, 2 atoms in the primitive cell, 26.79 Å³ per atom, 4.48 g/cm³", "Neighbours: Cd has 4 S at 2.59 Å [CdS₄ tetrahedron]. S has 4 Cd at 2.59 Å.", "Formation energy: −0.638 eV per atom, from hcp Cd (space group P6_3/mmc) and orthorhombic S₈ (space group Fddd).", "Magnetism: no moments survive from a start with parallel spins.", "Band gap (revPBE): 1.11 eV, direct, at Γ."]}, "run_times": {"this_calculation": ["revPBE single point, 2 runs (2 atoms): 3 s (6×6×6 k-mesh, spin-polarised) and 3 s (9×9×9 k-mesh) on 4 vCPUs (Intel Xeon).", "revPBE relaxation (2 atoms, 6×6×6 k-mesh, 4 steps): 5 s on 4 vCPUs (Intel Xeon).", "revPBE single point with band energies, 2 runs (2 atoms, 6×6×6 k-mesh): 2 s (bands at 2 k-points) and 3 s (bands at 45 k-points) on 4 vCPUs (Intel Xeon).", "Together these used 64 vCPU-seconds."]}}